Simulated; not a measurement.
{"formula": "ZnSnP14", "space_group": "Pnma", "property": "Mössbauer parameters", "of": {"nucleus": "119Sn"}, "method": {"name": "r²SCAN", "program": "dft", "known_error": "In our tests its isomer shifts missed 27 measured ones by 0.12 mm/s on average, and its splittings were typically a quarter off, and too large for tin(II)."}, "notes": ["The parameters are for atoms at rest. Velocities are for the γ ray of 23.87 keV. The splitting has the sign of eQVzz, for the excited level's tabulated quadrupole moment Q of −132 mb (Stone, IAEA, INDC(NDS)-0833, 2021).", "The isomer shift is against CaSnO₃ or SnO₂, from the density at the nucleus by a straight line that is fitted to the measured shifts of 27 sites. How well it ranks similar crystals hasn't been tested.", "Spin–orbit coupling is left out, which can move the gradients at and beside Sn. In our tests it moved some heavy elements' by next to nothing, and Bi's in Bi₂Se₃ by over half.", "The remaining notes are on the crystal's structure and ground state.", "The gap in r²SCAN is typically 20 to 30% too narrow, by our tests."], "structure": {"cell": {"a": 12.928, "b": 9.809, "c": 10.717}, "sites": [["Zn", "4c", 0.1728, 0.25, -0.0061], ["Sn", "4c", 0.3252, 0.25, 0.5936], ["P", "4c", 0.0262, 0.25, 0.8453], ["P", "4c", 0.0951, 0.25, 0.3946], ["P", "4c", 0.3168, 0.25, 0.8468], ["P", "4c", 0.4516, 0.25, 0.2228], ["P", "8d", 0.0239, 0.5776, 0.8521], ["P", "8d", 0.0573, 0.0825, 0.7135], ["P", "8d", 0.0874, 0.5773, 0.4101], ["P", "8d", 0.1434, 0.0523, 0.1242], ["P", "8d", 0.1869, 0.0785, 0.3204]], "relaxed_in": "r²SCAN", "starting_structure": "a calculated one from the Materials Project"}, "values": {"sites": {"Sn": {"isomer_shift_mm_per_s": 3.3, "quadrupole_splitting_mm_per_s": 1.64, "Vzz_1e21_V_per_m2": -19.7, "asymmetry": 0.19, "Vzz_axis": "at 34° to its shortest bond (to P)"}}}, "ground_state": {"method": "r²SCAN", "program": "dft", "energy_above_hull_meV_per_atom": 0, "magnetic_order": "none"}, "notes_on_the_results": {"notes": ["By Löwdin's projections, Sn's valence shell holds 1.82 s and 1.93 p electrons, of which the p orbital along the axis of Vzz holds 0.79 electrons, and the two across it 0.57 each on average. These counts move charge from anions to cations, so they compare only between sites with like neighbours, and to about 0.03 electron. In our tests such counts followed large changes of a gradient, but not always those of about 10%. In a few test crystals an s electron was worth about +3.6 mm/s of shift, and a p electron −0.4."]}, "run_times": {"this_property": ["r²SCAN single point with electric field gradients (64 atoms, 36 k-points): 29 s on 16 vCPUs (AMD EPYC).", "r²SCAN single point (64 atoms, 36 k-points): 48 s on 16 vCPUs (AMD EPYC).", "Together these used 21 vCPU-minutes."]}}